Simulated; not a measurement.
{"material": "amorphous SiO₂/largely crystalline HfO₂ with an oxide layer of 75% Ga and 25% Mo", "family": "dipole layers between amorphous silica and largely crystalline hafnia", "design": {"dopant": "Mo", "codopant": "Ga", "share": 75}, "added_cations_1e14_per_cm2": {"Ga": 5.44, "Mo": 1.81}, "method": "Learned potentials made this structure. NEP89 quenched the two films, and PET-MAD relaxed them, and then, with every mass set to 25 u, melted the middle of the stack at 5000 K, held it at 3200 K for 4.5 ps, cooled it to 1400 K in 9 ps and then to 100 K, and relaxed it. r²SCAN at 500 eV (PAW, Γ point, dipole correction) then relaxed it for up to 12 steps, towards 0.12 eV/Å. Atoms tagged 0 stayed where the potentials put them, and those tagged 2 moved as one body. The undoped stacks' and crystalline oxides' values were calculated beforehand in the DFT code, with the same PAW files. A threshold shift is the vacuum step of a blank, which is the same stack with a layer of HfO₂, less this stack's.", "check_against_measurements": "This method missed its check: for six elements, differences between mean shifts were 0.32 V off, where 0.25 was allowed and predicting no change gives 0.44. That supports a large change's direction, and not its size. The other quantities are unchecked. No measured shift was compared for Ga. No measured shift was compared for Mo.", "limits": "There is no silicon channel, gate metal or fixed charge, and the layer was put at the interface by hand. The potentials have no explicit long-range electrostatics. PET-MAD's energies favour large dipoles more than r²SCAN's do, so it probably exaggerates differences between layers. The slab's free faces can set its gap. The melt's height is fixed by an assumed volume for each oxide, which the added thickness mostly repeats.", "note": "This is one small glass. Its step scatters from glass to glass by 0.6 to 1.2 V, depending on the layer, so only the mean of many is a prediction. A state's shares are as the DFT code divides it among the atoms, and another division would give other shares.", "zero_of_the_shifts": "The blank only adds HfO₂ to HfO₂, which should shift nothing, yet its vacuum step lies 0.26 ± 0.05 V from that of the stack with no layer, for an unknown cause. So the zero of these shifts is unsure by about that much, and those from the blank were mostly more negative than the measured ones.", "threshold_shift_of_all_cells_V": {"mean": 0.204, "standard_error": 0.068, "cells": 126, "mean_from_the_stack_with_no_layer": 0.467}, "r2SCAN": {"vacuum_step_hafnia_less_silica_eV": -2.083, "slab_gap_eV": 3.244, "highest_filled_state_shares": {"Si": 0.01, "O": 0.94, "Hf": 0.03, "Mo": 0.0, "Ga": 0.03}, "lowest_empty_state_shares": {"Si": 0.0, "O": 0.39, "Hf": 0.04, "Mo": 0.55, "Ga": 0.01}, "threshold_shift_V": 0.288, "largest_force_left_eV_per_angstrom": 0.092, "dopants": {"Ga": {"effective_coordination_number": 4.29, "oxygen_bond_angstrom": 1.885, "share_of_its_oxygens_on_Si": 0.18, "share_of_its_oxygens_on_Hf": 0.77}, "Mo": {"effective_coordination_number": 3.84, "oxygen_bond_angstrom": 1.763, "share_of_its_oxygens_on_Si": 0.0, "share_of_its_oxygens_on_Hf": 0.5}}, "Si_O_Si_bridges": 46, "oxygens_on_one_Si": 4, "O_O_bonds": 0}, "structure_from_the_learned_potentials": {"cell_angstrom": [10.5, 10.5, 29.0], "elements": "Si O O Si O O Si O O O O O O O O O O O Si Si O Si O O O O Si Si O O Si O O Si Si O Si O Si Si O O O O Si Si O O O O O O O Si Si O O O Si Si Si O O Si O O O Si O O O Si O O O O Hf O O O O Hf O O O O Hf O O O O O O Hf O Hf O O Hf O O O O Hf Hf Hf Hf Hf O Hf Hf Hf Hf O Hf Hf Hf O Hf O O O O Hf O Hf O O O O O O O O O O Hf O O Hf O Hf O O Mo O O Mo Ga O O O O O Ga O O Ga O O Ga O O O Ga O Ga", "tags": "00100110100011011001000010011011101100100111100001101101110010010111010111121121111211222212122221221222112121112122112211122111221212221122211211111111111111111111111", "positions_angstrom": [[9.808, 4.388, 5.994], [6.827, 3.411, 7.788], [9.585, 7.013, 12.003], [0.954, 9.727, 6.442], [6.502, 7.398, 5.446], [4.966, 6.914, 9.871], [3.014, 4.523, 9.202], [2.878, 5.903, 8.35], [8.456, 7.67, 9.759], [0.759, 0.532, 5.456], [5.803, 4.938, 5.998], [9.678, 7.114, 7.45], [5.788, 5.701, 12.226], [3.972, 1.492, 11.569], [9.866, 4.404, 7.609], [2.87, 8.235, 9.216], [9.17, 1.264, 12.057], [4.779, 7.23, 7.283], [6.358, 0.833, 6.43], [8.061, 0.107, 12.512], [8.28, 4.0, 5.6], [10.03, 7.358, 5.887], [0.396, 3.266, 5.502], [7.738, 0.859, 7.329], [6.198, 4.629, 10.01], [0.888, 8.255, 5.761], [6.811, 3.658, 6.192], [9.426, 8.221, 10.932], [2.633, 9.782, 11.245], [4.859, 0.7, 7.146], [10.431, 4.117, 9.125], [2.129, 7.234, 11.657], [6.031, 3.082, 12.32], [3.263, 0.778, 7.58], [5.818, 3.395, 9.039], [3.62, 4.856, 10.707], [3.914, 7.117, 8.626], [10.159, 9.804, 7.464], [5.605, 1.749, 11.468], [6.037, 6.415, 6.641], [4.265, 3.652, 8.607], [0.488, 4.986, 12.626], [5.957, 2.028, 9.896], [1.555, 3.849, 9.145], [5.1, 5.576, 10.761], [0.844, 1.93, 6.307], [7.196, 6.24, 7.8], [6.655, 10.052, 5.449], [10.175, 5.834, 5.32], [1.156, 1.35, 10.898], [10.05, 5.368, 10.089], [2.39, 1.992, 6.87], [0.383, 8.679, 10.359], [2.708, 0.804, 10.737], [7.415, 8.677, 5.843], [8.559, 9.314, 11.697], [9.761, 2.921, 9.992], [3.143, 0.924, 9.178], [9.21, 0.554, 7.976], [8.287, 7.394, 8.218], [10.024, 1.477, 10.677], [6.299, 2.237, 5.585], [8.869, 8.301, 5.199], [1.998, 8.423, 10.612], [10.222, 1.77, 7.506], [8.328, 4.666, 12.088], [6.555, 0.555, 12.005], [6.821, 4.472, 12.623], [7.6, 8.695, 7.485], [9.283, 0.483, 9.587], [2.43, 9.941, 7.11], [9.742, 5.412, 11.705], [7.735, 8.61, 18.851], [6.033, 0.085, 19.981], [6.307, 5.846, 19.939], [6.284, 9.061, 23.79], [5.416, 3.497, 15.578], [5.043, 2.825, 17.486], [2.786, 9.064, 23.792], [2.876, 2.736, 19.616], [9.09, 6.388, 18.024], [8.315, 1.976, 19.612], [5.346, 6.812, 15.639], [4.531, 6.658, 21.787], [1.049, 5.272, 18.144], [4.223, 5.234, 18.312], [4.529, 2.66, 23.364], [9.782, 6.622, 23.749], [1.032, 9.383, 21.978], [2.782, 3.809, 23.801], [6.408, 9.614, 16.53], [6.28, 1.367, 23.735], [5.702, 1.671, 15.037], [2.783, 10.498, 22.258], [1.025, 1.412, 21.779], [6.284, 10.498, 22.262], [4.528, 1.408, 21.778], [0.899, 8.028, 17.876], [9.784, 0.002, 22.265], [9.784, 9.066, 23.796], [9.897, 8.169, 20.007], [4.534, 9.381, 21.973], [8.033, 1.411, 21.782], [4.534, 7.914, 23.368], [4.576, 1.465, 19.492], [1.154, 1.531, 19.66], [1.03, 2.66, 23.369], [4.3, 6.725, 19.704], [6.277, 3.809, 23.791], [0.886, 6.764, 19.621], [8.266, 6.911, 19.727], [9.63, 9.616, 18.506], [8.035, 7.914, 23.369], [8.255, 0.664, 18.213], [6.281, 5.249, 22.268], [2.781, 5.25, 22.274], [10.208, 7.129, 16.299], [8.277, 7.228, 15.304], [1.033, 7.916, 23.374], [9.781, 1.37, 23.739], [9.612, 4.96, 16.117], [4.263, 0.239, 17.798], [2.897, 0.179, 20.059], [9.783, 5.252, 22.275], [8.036, 6.66, 21.786], [2.691, 9.303, 18.332], [9.839, 0.462, 20.184], [6.219, 2.688, 19.854], [8.033, 4.134, 21.981], [8.037, 9.383, 21.976], [1.049, 0.103, 18.231], [2.783, 6.621, 23.745], [6.616, 4.769, 16.678], [2.778, 1.367, 23.729], [1.032, 4.136, 21.986], [6.286, 6.619, 23.739], [4.797, 0.127, 15.759], [9.789, 5.505, 20.231], [4.528, 4.132, 21.976], [8.031, 2.663, 23.368], [9.78, 3.811, 23.801], [6.123, 4.23, 18.541], [2.63, 5.483, 20.199], [1.029, 6.663, 21.791], [2.2, 2.577, 15.546], [0.773, 2.67, 14.674], [4.68, 9.201, 14.265], [4.032, 7.687, 15.033], [1.408, 6.491, 13.154], [3.503, 3.772, 15.016], [9.43, 9.086, 16.544], [2.894, 0.925, 15.405], [6.884, 4.468, 14.269], [2.601, 7.942, 19.795], [6.206, 9.505, 18.436], [7.981, 10.233, 14.075], [10.252, 2.841, 19.126], [7.909, 9.093, 15.479], [8.101, 3.787, 18.589], [4.794, 8.302, 18.647], [9.769, 4.501, 18.04], [3.211, 8.563, 16.412], [0.73, 7.196, 14.691], [3.177, 6.546, 14.004], [2.588, 4.29, 18.619], [1.898, 2.944, 17.258], [7.919, 5.44, 15.548]]}, "structure_after_r2SCAN": {"cell_angstrom": [10.5, 10.5, 29.0], "elements": "Si O O Si O O Si O O O O O O O O O O O Si Si O Si O O O O Si Si O O Si O O Si Si O Si O Si Si O O O O Si Si O O O O O O O Si Si O O O Si Si Si O O Si O O O Si O O O Si O O O O Hf O O O O Hf O O O O Hf O O O O O O Hf O Hf O O Hf O O O O Hf Hf Hf Hf Hf O Hf Hf Hf Hf O Hf Hf Hf O Hf O O O O Hf O Hf O O O O O O O O O O Hf O O Hf O Hf O O Mo O O Mo Ga O O O O O Ga O O Ga O O Ga O O O Ga O Ga", "tags": "00100110100011011001000010011011101100100111100001101101110010010111010111121121111211222212122221221222112121112122112211122111221212221122211211111111111111111111111", "positions_angstrom": [[9.808, 4.388, 5.994], [6.827, 3.411, 7.788], [9.62, 7.039, 11.977], [0.954, 9.727, 6.442], [6.502, 7.398, 5.446], [4.953, 6.918, 9.879], [3.018, 4.521, 9.197], [2.878, 5.903, 8.35], [8.453, 7.672, 9.759], [0.759, 0.532, 5.456], [5.803, 4.938, 5.998], [9.678, 7.114, 7.45], [5.818, 5.701, 12.202], [3.987, 1.499, 11.567], [9.866, 4.404, 7.609], [2.884, 8.266, 9.165], [9.185, 1.319, 12.031], [4.779, 7.23, 7.283], [6.358, 0.833, 6.43], [8.092, 0.15, 12.454], [8.28, 4.0, 5.6], [10.03, 7.358, 5.887], [0.396, 3.266, 5.502], [7.738, 0.859, 7.329], [6.193, 4.627, 10.006], [0.888, 8.255, 5.761], [6.811, 3.658, 6.192], [9.445, 8.241, 10.903], [2.633, 9.792, 11.22], [4.859, 0.7, 7.146], [10.459, 4.136, 9.104], [2.166, 7.222, 11.542], [6.07, 3.083, 12.282], [3.263, 0.778, 7.58], [5.816, 3.396, 9.029], [3.62, 4.848, 10.707], [3.914, 7.117, 8.626], [10.159, 9.804, 7.464], [5.618, 1.749, 11.437], [6.037, 6.415, 6.641], [4.265, 3.652, 8.607], [0.522, 5.007, 12.573], [5.96, 2.024, 9.869], [1.572, 3.831, 9.117], [5.093, 5.576, 10.755], [0.844, 1.93, 6.307], [7.196, 6.24, 7.8], [6.655, 10.052, 5.449], [10.175, 5.834, 5.32], [1.173, 1.377, 10.892], [10.122, 5.416, 10.04], [2.39, 1.992, 6.87], [0.392, 8.7, 10.314], [2.718, 0.819, 10.729], [7.415, 8.677, 5.843], [8.599, 9.35, 11.663], [9.778, 2.959, 9.985], [3.156, 0.932, 9.176], [9.21, 0.554, 7.976], [8.287, 7.394, 8.218], [10.047, 1.515, 10.657], [6.299, 2.237, 5.585], [8.869, 8.301, 5.199], [2.007, 8.447, 10.548], [10.222, 1.77, 7.506], [8.367, 4.689, 11.947], [6.574, 0.557, 11.96], [6.881, 4.477, 12.521], [7.6, 8.695, 7.485], [9.298, 0.509, 9.585], [2.43, 9.941, 7.11], [9.789, 5.447, 11.644], [7.866, 8.757, 18.7], [6.172, 0.243, 19.784], [6.443, 6.001, 19.764], [6.426, 9.236, 23.607], [5.614, 3.471, 15.446], [5.174, 2.915, 17.393], [2.928, 9.239, 23.609], [2.992, 2.876, 19.364], [9.211, 6.498, 17.853], [8.444, 2.109, 19.434], [5.429, 6.784, 15.504], [4.672, 6.833, 21.604], [1.183, 5.433, 17.95], [4.367, 5.368, 18.122], [4.671, 2.835, 23.181], [9.924, 6.797, 23.566], [1.174, 9.558, 21.795], [2.924, 3.984, 23.618], [6.497, 9.624, 16.382], [6.422, 1.542, 23.551], [5.84, 1.63, 14.96], [2.925, 10.673, 22.075], [1.166, 1.588, 21.596], [6.426, 10.674, 22.078], [4.67, 1.583, 21.595], [1.054, 8.153, 17.691], [9.926, 0.177, 22.081], [9.926, 9.241, 23.613], [10.04, 8.318, 19.806], [4.675, 9.556, 21.79], [8.175, 1.586, 21.599], [4.676, 8.089, 23.185], [4.717, 1.624, 19.263], [1.296, 1.661, 19.479], [1.172, 2.835, 23.186], [4.435, 6.856, 19.523], [6.419, 3.984, 23.608], [1.034, 6.914, 19.44], [8.402, 7.055, 19.546], [9.761, 9.767, 18.318], [8.177, 8.09, 23.186], [8.392, 0.819, 18.016], [6.422, 5.424, 22.084], [2.923, 5.425, 22.091], [10.347, 7.212, 16.167], [8.401, 7.272, 15.16], [1.175, 8.092, 23.19], [9.922, 1.545, 23.556], [9.761, 5.036, 15.968], [4.392, 0.344, 17.604], [3.032, 0.34, 19.871], [9.924, 5.427, 22.092], [8.178, 6.836, 21.603], [2.822, 9.43, 18.154], [9.969, 0.618, 20.001], [6.358, 2.83, 19.712], [8.175, 4.31, 21.798], [8.178, 9.558, 21.793], [1.181, 0.234, 18.052], [2.925, 6.796, 23.562], [6.785, 4.792, 16.539], [2.92, 1.542, 23.546], [1.174, 4.311, 21.803], [6.428, 6.794, 23.556], [4.864, 0.082, 15.566], [9.941, 5.664, 20.056], [4.67, 4.307, 21.793], [8.172, 2.838, 23.185], [9.922, 3.986, 23.618], [6.262, 4.363, 18.402], [2.764, 5.618, 20.008], [1.17, 6.838, 21.608], [2.394, 2.66, 15.281], [1.013, 2.768, 14.343], [4.837, 9.133, 14.064], [4.138, 7.673, 14.873], [1.491, 6.491, 13.051], [3.764, 3.77, 14.751], [9.541, 9.157, 16.391], [3.004, 0.964, 15.231], [7.042, 4.461, 14.157], [2.74, 8.084, 19.622], [6.33, 9.63, 18.273], [8.048, 10.305, 14.016], [10.412, 2.97, 18.899], [8.001, 9.115, 15.358], [8.247, 3.938, 18.493], [4.924, 8.44, 18.503], [9.917, 4.609, 17.875], [3.391, 8.683, 16.234], [0.88, 7.281, 14.568], [3.271, 6.515, 13.869], [2.722, 4.436, 18.38], [2.058, 3.164, 16.952], [8.062, 5.485, 15.4]]}, "run_times": ["melt and quench of 2 cells with the learned potential PET-MAD, 64 runs (167 atoms): 2,276 to 6,122 s each on 4 vCPUs (AMD EPYC, Intel Xeon).", "r²SCAN relaxation, 128 runs (167 atoms): 87 to 890 s each on 16 vCPUs (AMD EPYC, Intel Xeon).", "HSE06 single point, 4 runs (167 atoms): 673 to 1,024 s each on 16 vCPUs (AMD EPYC, Intel Xeon)."]}